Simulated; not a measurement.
{"formula": "Y3Rh", "space_group": "Pnma", "property": "dilute substitutional solute", "of": {"solute": "Sc"}, "method": {"name": "r²SCAN supercell, relaxed in a fixed cell and corrected for its strain", "program": "dft", "known_error": "In pure non-magnetic metals, plain r²SCAN missed 22 measured heats of solution by 0.13 eV on average and up to 0.5, 32 changes of volume by 0.6 Å³ and up to 3.8, with transition metals' the worst, and 18 bindings with a vacancy by 0.07 eV and up to 0.2, and all three heats at saturation were 0.3 to 0.7 eV too high; no compound was checked; no magnet was checked in this functional."}, "notes": ["One atom of Sc took the place of one of Y or Rh in a ferromagnetic supercell of 48 atoms that repeats every 9.6 Å, and the atoms were relaxed in the fixed cell. Each of three unlike sites was calculated.", "An element's sites are numbered in the order in which the structure lists them."], "caution": "The crystal's structure or ground state is in some doubt; see the notes after the results.", "structure": {"cell": {"a": 7.149, "b": 9.6, "c": 6.356}, "sites": [["Y", "4c", 0.0392, 0.25, 0.1407], ["Y", "8d", 0.1726, 0.0652, 0.6749], ["Rh", "4c", 0.3807, 0.25, 0.9435]], "relaxed_in": "r²SCAN", "starting_structure": "a calculated one from the Materials Project"}, "values": {"replaces": "Y", "site": ["Y", "8d", 0.1726, 0.0652, 0.6749], "heat_of_solution_from_its_element_eV": 0.02, "chemical_potential_of_the_replaced_atom_for_that_heat_from_its_element_eV": -0.05, "heat_of_solution_at_saturation_eV": 0.16, "change_of_volume_Å3_per_solute_atom": -6.4}, "ground_state": {"method": "r²SCAN", "program": "dft", "energy_above_hull_meV_per_atom": 0, "magnetic_order": "ferromagnetic"}, "notes_on_the_results": {"notes": ["Its heat of solution on Y2 is 0.02 eV, counted from hcp Sc (space group P6_3/mmc, ferromagnetic in r²SCAN, unlike the real metal; the moments lower that metal by about 40 meV per Sc atom). That is for the growth of the host that favours the solute most, with a chemical potential, counted from the element at 0 K, of −0.05 eV for Y, in equilibrium with solid Y₅Rh₂ (structure by analogy). The heat would be 0.07 eV on Y1 and 1.37 eV on Rh, in the growth that favours each. So those differences needn't be site preferences. The Sc prefers the site of Y2 to that of Rh by 1.51 eV where the host is grown poorest in Y, and the site of Y2 to that of Rh by 1.30 eV where it is poorest in Rh. At saturation the heat on Y2 is 0.16 eV, with chemical potentials, counted from the elements at 0 K, of −0.08 eV for Sc and 0.00 eV for Y, in equilibrium with elemental Y and solid YScRh (structure by analogy). That heat depends on how stable solid YScRh really is, for which only a predicted structure was used. The higher the heat at saturation, the less dissolves.", "With the Sc on Y2, relaxing moves the nearest atoms: 3 Rh by between 0.17 Å inwards and 0.04 Å outwards. The Sc ends 0.05 Å off the site, and as nearest neighbours has 3 Rh at 2.69 to 3.46 Å and 1 Y at 3.45 Å. By the cell's stress and the host's bulk modulus, each atom of Sc would shrink the crystal by 6.4 Å³, or 24% of a mean atom's volume. The Sc has next to no moment. It changes the crystal's net moment by −0.24 μB.", "On Y1 the Sc would change the volume by −6.4 Å³, has next to no moment, and has 2 Rh at 2.61 to 2.73 Å. On Rh it would change the volume by +14.7 Å³, has a moment of 0.18 μB against the host's, and has 8 Y at 2.92 to 3.39 Å.", "No site between the atoms was calculated. Each cell was relaxed again after the Sc had been pushed 0.3 Å off its place, so that no symmetry could hold it. That gained no more than 0.02 eV. A lower form may still have been missed. Zero-point motion and the entropy of vibrations are left out.", "The remaining notes are on the crystal's structure and ground state.", "DFT often gives a metal weak moments that the real one lacks, so this one's may not be real."]}, "run_times": {"this_property": ["Choice of a supercell: 2 s on 16 vCPUs (AMD EPYC).", "r²SCAN single point, 13 runs (spin-polarised): from 2.5 min (48 atoms, 18 k-points) to 22 min (48 atoms, 120 k-points) on 16 vCPUs (AMD EPYC), summing to 1.7 h.", "r²SCAN relaxation in a fixed cell, 9 runs (48 atoms, 18 k-points, spin-polarised): from 3.2 min (5 steps) to 7.8 min (7 steps) on 16 vCPUs (AMD EPYC), summing to 42 min.", "Together these used 39 vCPU-hours.", "Its runs, timed or not, include those on the perfect crystal, but not any shared ones behind its elements' energies and its competing phases."]}}